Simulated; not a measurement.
{"material": "amorphous Si₆₇H₂₂C₁₁ at 1.996 g/cm³", "family": "covalent amorphous films", "design": {"base": "Si", "second": "C", "second_percent": 11, "third": "H", "third_percent": 22, "fourth": null, "fourth_percent": 0, "packing": 88}, "nominal_atomic_percent": {"C": 11.0, "H": 22.0, "Si": 67.0}, "method": "One cell of this glass, which learned potentials quenched from the melt and DFT then relaxed. One cell's values scatter about the glass's. Springs hindered gas molecules from forming while it was hot, and where there is Si they also hinder any O from bonding to C or H. The density is an input. So fast a quench leaves far more dangling bonds than a real film has, and the composition may really crystallise or unmix. VASP then calculated the cells in r²SCAN+rVV10 at one k-point, without spin. A cell counts as relaxed if no force is over 0.15 eV/Å. A learned potential proposes how the ions follow a strain or a field, and directions in which it slides are pinned. That can leave one cell's modulus a fifth too high. The moduli are Voigt's averages, an upper bound. Neighbours are counted within 0.4 Å of the sum of their covalent radii but not across four-membered rings, and their means are over the atoms other than hydrogen. The mean bond length averages each kind of bond's median, and leaves out bonds to hydrogen. The formation energy is from the elements' crystals and molecules, whose runs had their own cutoff and k-meshes, with no correction. The electrons' responses are plain r²SCAN's. The spectrum is of independent electrons on a finer mesh, with the empty bands raised by HSE06's shift. The index is at 633 nm, from ε∞ in a finite field, with that spectrum's dispersion. A defect's absorption can pull a cell's index below √ε∞.", "check_against_measurements": {"summary": "Against measurements on deposited films, at their measured densities, this method's mean error, and its root-mean-square error in a change, were: Young's modulus 15% high and 31% (9 cases, and 4 with no value); index 31% high and 76% (10 cases, and 7 with no value); dielectric constant κ 4% low and 23% (13 cases, and 1 with no value). Over amorphous materials of all sorts, they were 1% high and 2% for 50 bond lengths, and 1% high and 13% for 53 coordination numbers. The index did no better than predicting no change. No formation energy or thermal conductivity was compared.", "properties": {"Young's modulus": {"bar": "missed, with an error in a change of 31%, against a bar of 22% and 143% for predicting no change", "least_change_taken_as_resolved": "37%"}, "dielectric constant κ": {"bar": "missed, with an error in a change of 23%, against a bar of 15% and 40% for predicting no change", "least_change_taken_as_resolved": "27%"}, "mean bond length": {"bar": "missed, with an error in a change of 2.7% among films, against a bar of 2% and 22% for predicting no change", "least_change_taken_as_resolved": "4%"}, "mean coordination number": {"bar": "missed, with an error in a change of 13% (15% among films), against a bar of 10% and 69% for predicting no change", "least_change_taken_as_resolved": "17%"}}, "failed": {"refractive index": "an error in a change of 76%, against a bar of 3.5% and 18% for predicting no change"}}, "caution": "Some of these results are doubtful; see the notes after them.", "atoms_in_the_cell": {"C": 13, "H": 26, "Si": 79}, "density_g_per_cm3": 1.996, "youngs_modulus_gpa": 82.974, "mean_coordination": 3.913, "mean_bond_length_angstrom": 2.324, "formation_energy_ev_per_atom": 0.216, "pressure_gpa": -2.797, "bulk_modulus_gpa": 47.329, "shear_modulus_gpa": 34.349, "hse06_gap_between_levels_at_gamma_ev": 0.268, "failures": ["It gave no response to a field. Its gap in r²SCAN is under 0.25 eV, which is too narrow for a finite field."], "structure_from_the_learned_potential": {"cubic_cell_side_angstrom": 12.594, "positions_angstrom": {"C": [[3.965, 4.466, 9.745], [5.399, 4.709, 7.609], [3.305, 11.486, 10.037], [4.079, 5.023, 8.305], [0.076, 10.861, 6.965], [3.854, 6.531, 8.282], [0.853, 11.242, 8.005], [7.338, 7.841, 6.845], [10.21, 8.706, 7.603], [2.489, 0.186, 10.036], [4.684, 3.139, 9.945], [12.532, 11.729, 5.732], [2.504, 4.311, 10.168]], "H": [[6.435, 8.439, 6.747], [3.743, 6.906, 7.261], [7.431, 7.539, 7.89], [2.038, 3.465, 9.651], [4.414, 8.586, 5.566], [4.065, 5.187, 4.873], [0.989, 10.522, 8.814], [7.208, 6.933, 6.255], [1.91, 5.194, 9.925], [4.476, 2.734, 10.938], [3.278, 4.541, 7.722], [2.42, 4.139, 11.244], [0.939, 12.151, 5.545], [2.973, 6.836, 8.848], [4.716, 7.034, 8.726], [3.991, 11.466, 10.887], [6.248, 5.074, 8.194], [5.772, 8.857, 8.674], [4.427, 5.202, 10.418], [3.906, 11.371, 9.129], [2.675, 10.596, 10.114], [5.438, 5.203, 6.636], [5.767, 3.229, 9.847], [4.356, 2.412, 9.198], [3.168, 1.034, 10.134], [5.538, 3.641, 7.443]], "Si": [[2.176, 1.143, 3.15], [12.142, 10.776, 4.136], [2.543, 7.856, 12.043], [11.624, 0.061, 0.873], [0.593, 12.092, 2.528], [9.591, 6.45, 10.329], [12.0, 9.043, 7.0], [1.692, 0.317, 8.311], [9.918, 10.876, 3.416], [9.397, 2.862, 0.284], [9.037, 11.746, 8.795], [6.011, 9.638, 1.009], [6.671, 11.896, 9.19], [9.136, 3.772, 5.562], [11.528, 5.821, 11.687], [11.4, 3.445, 11.538], [10.518, 6.893, 8.192], [12.47, 4.368, 3.08], [2.741, 2.281, 5.18], [9.324, 0.083, 6.672], [6.76, 0.107, 11.546], [8.558, 1.492, 11.207], [6.457, 6.946, 3.479], [3.515, 4.213, 1.711], [8.931, 5.495, 1.888], [1.135, 3.4, 6.44], [7.748, 4.827, 3.882], [7.746, 5.028, 10.519], [10.915, 2.506, 9.41], [0.26, 7.203, 8.316], [5.161, 10.618, 3.129], [1.382, 0.133, 11.564], [3.55, 6.499, 1.157], [11.454, 0.779, 5.964], [12.568, 1.931, 7.757], [6.132, 3.248, 3.401], [7.664, 4.421, 0.186], [7.012, 1.128, 3.059], [5.666, 3.314, 1.09], [4.61, 8.484, 4.087], [9.47, 12.332, 1.702], [0.451, 5.598, 6.465], [11.951, 11.673, 11.354], [11.996, 8.077, 2.053], [9.916, 9.104, 1.888], [7.98, 2.044, 7.049], [9.518, 9.537, 12.246], [6.521, 11.955, 4.664], [0.287, 1.972, 0.067], [11.313, 5.813, 1.499], [5.701, 0.931, 0.985], [1.587, 8.98, 1.307], [2.664, 7.621, 3.031], [3.87, 12.351, 2.071], [8.883, 8.756, 6.28], [0.941, 6.397, 4.289], [8.232, 8.416, 10.702], [8.612, 7.53, 2.911], [9.247, 1.879, 2.479], [6.183, 9.652, 9.855], [10.793, 2.621, 4.214], [5.87, 7.206, 1.202], [2.086, 11.344, 0.888], [11.492, 9.436, 10.894], [7.915, 11.131, 0.25], [10.35, 0.384, 10.239], [9.846, 9.595, 9.181], [12.125, 8.342, 4.533], [6.4, 7.002, 11.495], [5.922, 0.471, 6.96], [8.525, 2.919, 9.285], [10.582, 5.556, 6.255], [1.466, 2.994, 1.846], [8.524, 10.917, 5.287], [0.474, 7.482, 10.744], [4.791, 8.837, 11.585], [4.01, 3.931, 4.062], [9.989, 7.36, 4.784], [3.569, 0.876, 6.847]]}}, "structure_relaxed_by_dft": {"cubic_cell_side_angstrom": 12.594, "positions_angstrom": {"C": [[3.967, 4.538, 9.87], [5.342, 4.755, 7.674], [3.313, 11.488, 9.972], [4.074, 5.121, 8.437], [0.076, 10.867, 6.959], [3.907, 6.634, 8.449], [0.891, 11.241, 7.983], [7.355, 7.728, 6.824], [10.193, 8.682, 7.591], [2.501, 0.2, 10.007], [4.701, 3.216, 10.063], [12.543, 11.744, 5.719], [2.501, 4.357, 10.264]], "H": [[6.411, 8.256, 6.676], [3.783, 7.032, 7.435], [7.435, 7.479, 7.888], [2.062, 3.509, 9.72], [4.386, 8.584, 5.543], [3.945, 5.186, 4.82], [1.031, 10.514, 8.788], [7.301, 6.785, 6.271], [1.901, 5.241, 10.023], [4.494, 2.799, 11.057], [3.233, 4.69, 7.869], [2.392, 4.161, 11.337], [0.946, 12.178, 5.534], [3.047, 6.953, 9.046], [4.799, 7.099, 8.881], [4.043, 11.477, 10.789], [6.24, 5.109, 8.196], [5.787, 8.884, 8.58], [4.414, 5.275, 10.56], [3.861, 11.355, 9.029], [2.677, 10.606, 10.099], [5.335, 5.225, 6.683], [5.787, 3.321, 9.967], [4.383, 2.484, 9.312], [3.183, 1.049, 10.117], [5.439, 3.675, 7.527]], "Si": [[2.13, 1.087, 3.022], [12.152, 10.765, 4.125], [2.577, 7.809, 11.98], [11.595, 0.018, 0.809], [0.56, 12.035, 2.444], [9.619, 6.441, 10.336], [11.987, 9.054, 7.007], [1.651, 0.346, 8.301], [9.935, 10.841, 3.405], [9.373, 2.856, 0.272], [9.02, 11.749, 8.77], [6.021, 9.624, 0.972], [6.657, 11.9, 9.181], [9.137, 3.759, 5.551], [11.527, 5.81, 11.684], [11.382, 3.431, 11.524], [10.548, 6.872, 8.198], [12.479, 4.355, 3.041], [2.612, 2.241, 4.981], [9.302, 0.072, 6.651], [6.776, 0.069, 11.544], [8.581, 1.45, 11.213], [6.463, 6.941, 3.47], [3.508, 4.205, 1.66], [8.919, 5.472, 1.888], [1.493, 3.329, 6.73], [7.739, 4.794, 3.868], [7.787, 5.009, 10.521], [10.908, 2.507, 9.386], [0.287, 7.213, 8.275], [5.13, 10.601, 3.098], [1.386, 0.111, 11.529], [3.544, 6.494, 1.129], [11.431, 0.782, 5.948], [12.536, 1.921, 7.736], [6.098, 3.234, 3.43], [7.655, 4.41, 0.197], [6.996, 1.127, 3.052], [5.677, 3.301, 1.102], [4.592, 8.46, 4.067], [9.474, 12.305, 1.696], [0.548, 5.527, 6.495], [11.965, 11.657, 11.29], [12.025, 8.038, 2.023], [9.931, 9.069, 1.88], [7.952, 2.042, 7.032], [9.534, 9.463, 12.229], [6.498, 11.946, 4.649], [0.262, 1.937, 0.021], [11.291, 5.786, 1.486], [5.706, 0.913, 0.968], [1.603, 8.932, 1.229], [2.643, 7.598, 2.996], [3.851, 12.321, 1.996], [8.868, 8.705, 6.256], [0.933, 6.378, 4.289], [8.222, 8.406, 10.664], [8.633, 7.505, 2.912], [9.242, 1.855, 2.458], [6.198, 9.65, 9.784], [10.787, 2.582, 4.196], [5.859, 7.184, 1.185], [2.074, 11.289, 0.826], [11.49, 9.428, 10.86], [7.95, 11.085, 0.233], [10.36, 0.374, 10.197], [9.83, 9.584, 9.164], [12.136, 8.327, 4.502], [6.428, 6.993, 11.466], [5.859, 0.6, 6.94], [8.517, 2.892, 9.291], [10.621, 5.507, 6.26], [1.456, 2.989, 1.764], [8.507, 10.885, 5.261], [0.468, 7.493, 10.714], [4.797, 8.838, 11.525], [3.947, 3.926, 4.009], [10.04, 7.316, 4.773], [3.435, 1.397, 6.97]]}}, "notes_on_the_results": {"known_limit": "A later test found that the cells of amorphous Si₆₇H₂₂C₁₁ at 1.996 g/cm³ (a packing of 88) have partly unmixed. On average, Si is 89% of the atoms in a cell's richer half and 50% in the other, where a random mix would give about 74% and 60%. The means over the cells may therefore depend on their size, and needn't be a uniform film's. "}, "run_times": ["melt and quenches on learned NEPs in LAMMPS, and an anneal on PET-MAD-S 1.6, 6 runs (118 to 119 atoms): 5,510 to 9,874 s each on 4 vCPUs (AMD EPYC).", "r²SCAN+rVV10 relaxation in VASP, 6 runs (118 to 119 atoms): 647 to 1,378 s each on 16 vCPUs (AMD EPYC).", "r²SCAN response to a field in VASP, 3 runs (118 atoms): 2,019 to 3,272 s each on 16 vCPUs (AMD EPYC, Intel Xeon).", "r²SCAN+rVV10 force constants in VASP, 3 runs (118 atoms): 823 to 1,128 s each on 16 vCPUs (AMD EPYC, Intel Xeon).", "r²SCAN+rVV10 elastic constants in VASP, 6 runs (118 to 119 atoms): 761 to 1,648 s each on 16 vCPUs (AMD EPYC, Intel Xeon).", "HSE06 levels in VASP, 4 runs (118 atoms): 132 to 216 s each on 16 vCPUs (AMD EPYC).", "r²SCAN optical spectrum in VASP, 4 runs (118 atoms): 578 to 949 s each on 16 vCPUs (AMD EPYC).", "r²SCAN response to a field in VASP, with no result: 97 s on 16 vCPUs (AMD EPYC)."]}